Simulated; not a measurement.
{"formula": "NaBaAsF6", "space_group": "P312", "property": "effective masses", "method": {"name": "r²SCAN without spin–orbit coupling or phonons, as the bare bands' conductivity masses, averaged over each edge's carriers at 300 K", "program": "The DFT code and BoltzTraP2 26.3.1", "known_error": "We have no test on bands as narrow as its holes', whose masses depend strongly on the functional, and whose real carriers often hop as small polarons, while in our tests the electrons' masses of 12 semiconductors were 8% off HSE06's."}, "notes": ["A carrier's mass is the harmonic mean over directions.", "The distance to the next band is the least at one k-point, among the states within 0.1 eV of the edge.", "Coordinates of k are in the reciprocal axes of the conventional cell.", "The remaining notes are on the crystal's structure and ground state.", "The gap of a halide in r²SCAN is typically 25 to 35% too narrow, by our tests."], "values": {"electron_mass_mₑ": 1.2, "electron_masses_by_direction_mₑ": {"in the ab plane": 1.2, "along c": 1.4}, "electron_density_of_states_mass_mₑ": 1.2, "effective_density_of_conduction_states_at_300_K_per_cm3": 3.3e+19, "conduction_bottom_at": "A", "distance_to_the_next_conduction_band_eV": 0.77, "hole_mass_mₑ": 6.2, "hole_masses_by_direction_mₑ": {"in the ab plane": 7.8, "along c": 4.5}, "hole_density_of_states_mass_mₑ": 8.9, "effective_density_of_valence_states_at_300_K_per_cm3": 6.7e+20, "valence_top_at": "near k = (0.34, 0.33, 0.21)", "distance_to_the_next_valence_band_eV": 2.65}, "structure": {"cell": {"a": 5.705, "c": 5.519}, "sites": [["Na", "1a", 0, 0, 0], ["Ba", "1d", "1/3", "2/3", 0.5], ["As", "1e", "2/3", "1/3", 0], ["F", "6l", 0.361, 0.0448, 0.7886]], "relaxed_in": "r²SCAN", "starting_structure": "a calculated one from the Alexandria database"}, "ground_state": {"method": "r²SCAN", "program": "dft", "energy_above_hull_meV_per_atom": 116, "magnetic_order": "none"}, "run_times": {"this_property": ["r²SCAN single point with band energies, 3 runs (9 atoms, 4×4×4 k-mesh): from 8 s (bands at 1 k-point) to 20 s (bands at 65 k-points) on 4 vCPUs (Intel Xeon), summing to 38 s.", "r²SCAN single point with band energies, 3 runs (9 atoms, 4×4×4 k-mesh): from 9 s (bands at 223 k-points) to 13 s (bands at 320 k-points) on 16 vCPUs, summing to 31 s.", "BoltzTraP2, band interpolation and Boltzmann transport (9 atoms, 2 bands, 262 irreducible k-points): 4 s on 4 vCPUs (AMD EPYC).", "Together these used 11 vCPU-minutes."]}}